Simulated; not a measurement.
{"formula": "CaB4S7", "space_group": "Pmn2_1", "property": "band gap under pressure", "method": {"name": "r²SCAN, from cells of slightly less and more volume with the shape and atoms relaxed, at 0 K", "program": "dft", "known_error": "In our tests of r²SCAN on nine mostly stiff crystals without moments, the gap's dE/d ln V was on average 1.0 eV from the measured one and its dE/dP 7 meV per GPa, though a soft crystal's error per GPa can be many times that."}, "notes": ["The remaining notes are on the crystal's structure and ground state.", "The gap in r²SCAN is typically 20 to 30% too narrow, by our tests."], "values": {"gap_slope_with_pressure_meV_per_GPa": -71.9, "gap_slope_with_log_volume_eV": 4.26, "least_direct_gap_slope_with_log_volume_eV": 2.83, "hydrostatic_bulk_modulus_GPa": 59.3}, "structure": {"cell": {"a": 13.165, "b": 5.469, "c": 5.27}, "sites": [["Ca", "2a", 0, 0.1569, 0], ["B", "4b", 0.1228, 0.6694, 0.3721], ["B", "4b", 0.2475, 0.1744, 0.389], ["S", "2a", 0, 0.8238, 0.4878], ["S", "4b", 0.1232, 0.3328, 0.4668], ["S", "4b", 0.1255, 0.7124, 1.0106], ["S", "4b", 0.2402, 0.8385, 0.5111]], "relaxed_in": "r²SCAN", "starting_structure": "a calculated one from the Alexandria database"}, "ground_state": {"method": "r²SCAN", "program": "dft", "energy_above_hull_meV_per_atom": 43, "band_gap_eV": 3.09, "magnetic_order": "none"}, "notes_on_the_results": {"notes": ["With 2% less and more volume (steps of 0.02 in ln V), and the shape and atoms relaxed, the pressure changes by +1.28 and −1.09 GPa, which is a bulk modulus of 59.3 GPa. Each 1% of volume changes a by 0.38%, b by 0.31% and c by 0.31%.", "The r²SCAN gap changes by −84 meV when squeezed and by +87 meV when stretched, so dE/d ln V is 4.26 eV and dE/dP is −71.9 meV per GPa.", "The least direct gap changes by −60 meV when squeezed and by +53 meV when stretched, so its dE/d ln V is 2.83 eV and its dE/dP is −47.8 meV per GPa."]}, "run_times": {"this_property": ["r²SCAN relaxation in a fixed cell, 6 runs (24 atoms, 100 k-points): from 13 s (1 step) to 32 s (6 steps) on 16 vCPUs (AMD EPYC), summing to 2.5 min.", "r²SCAN single point with band energies, 3 runs (24 atoms, bands at 33 k-points): from 9 s (36 k-points) to 13 s (24 k-points) on 16 vCPUs (AMD EPYC), summing to 34 s.", "Together these used 50 vCPU-minutes."]}}